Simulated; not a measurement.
{"formula": "K3Ni2SbO6", "space_group": "C2/m", "property": "relaxed structure and formation energy", "method": {"name": "r²SCAN+U (U = 2.4 eV on Ni)", "program": "dft", "known_error": "On oxides and halides with a U in our tests, it missed measured formation enthalpies by 0.03 eV per atom and volumes by 1% on average. Its competing phases and elements may have used any of our builds. Put on one zero, their energies agreed within 0.13 meV per atom in nine of ten, but about one magnetic run in fifty ended in another state."}, "notes": ["A learned potential took the relaxation's first steps, and DFT finished it. No distortion of lower symmetry was looked for, except any that an order of spins or orbitals brings, so the crystal may be unstable against one.", "The values with spin–orbit coupling rest on a further run, with no atom moved and the spins started along c. All the others leave it out.", "The hull is built from a list of measured and predicted phases of these elements, in the same method. Most of those were relaxed by a learned potential and then loosely by DFT, which in a few left the potential's cell as it was.", "The energies of the metals with a U, and of O₂, F₂ and Cl₂, each have a shift that is fitted to measured formation enthalpies.", "A label such as K1 counts that element's sites, in the structure's order.", "The formation energy is relative to bcc K, Ni's fitted energy, rhombohedral Sb and O₂'s fitted energy.", "Our list of phases has no other structure of this formula, so none was compared.", "Its gap is called direct or indirect in the zone of the magnetic cell, which is twice as large as the crystal's primitive cell and folds its bands.", "In our tests on oxides of divalent Mn or Ni, the gap in r²SCAN with a U was mostly too narrow, by up to 1.8 eV.", "r²SCAN+U can choose the wrong magnetic order, or give one to a crystal that really has none."], "structure": {"cell": {"a": 5.433, "b": 9.419, "c": 6.26, "beta": 106.62}, "sites": [["K", "2a", 0, 0, 0], ["K", "4g", 0, 0.3242, 0], ["Ni", "4h", 0, 0.1664, 0.5], ["Sb", "2d", 0, 0.5, 0.5], ["O", "4i", 0.2442, 0, 0.68], ["O", "8j", 0.2174, 0.3419, 0.6763]], "relaxed_in": "r²SCAN+U (U = 2.4 eV on Ni)", "before_relaxation": {"source": "a calculated one from the Alexandria database", "space_group": "C2/m", "cell": {"a": 5.507, "b": 9.547, "c": 6.323, "beta": 106.74}, "sites": [["K", "2a", 0, 0, 0], ["K", "4g", 0, 0.3253, 0], ["Ni", "4h", 0, 0.1664, 0.5], ["Sb", "2d", 0, 0.5, 0.5], ["O", "4i", 0.2439, 0, 0.6799], ["O", "8j", 0.2177, 0.3418, 0.6768]]}}, "values": {"formation_energy_eV_per_atom": -1.613, "energy_above_hull_meV_per_atom": 8, "band_gap_eV": 3.26, "gap_is_direct": false, "least_direct_gap_eV": 3.32, "density_g_per_cm3": 4.89, "volume_Å3_per_atom": 12.79, "magnetic_order": "antiferromagnetic", "kind_of_order_is_decided_in_this_method": true, "net_moment_μB_per_formula_unit": 0.0, "formation_energy_with_spin_orbit_eV_per_atom": -1.61, "band_gap_with_spin_orbit_eV": 3.26, "dimensions_of_bonding": 3, "is_polar": false, "nearest_neighbours_Å": {"Sb–O": 2.02, "Ni–O": 2.13, "K–O": 2.63}, "neighbours": {"K1": "6 O (4 at 2.63 and 2 at 2.70 Å)", "K2": "6 O (2 at 2.63, 2 at 2.66 and 2 at 2.67 Å)", "Ni": "6 O (2 at 2.13 and 4 at 2.15 Å) [NiO₆ octahedron, angles 79 to 98°]", "Sb": "6 O at 2.02 Å [SbO₆ octahedron, angles 85 to 95°]", "O1": "1 Sb at 2.02 Å, 2 Ni at 2.15 Å and 3 K (2 at 2.66 and 1 at 2.70 Å)", "O2": "1 Sb at 2.02 Å, 2 Ni at 2.13 and 2.15 Å and 3 K (2 at 2.63 and 1 at 2.67 Å)"}, "shortest_distances_of_other_pairs_Å": {"K–K": 3.05, "Ni–Ni": 3.13, "Ni–Sb": 3.14, "K–Ni": 3.47, "K–Sb": 3.51}, "lowest_mixture_of_other_formulas": [{"formula": "K3SbO4", "space_group": "P-1", "share_of_atoms": 0.667, "formation_energy_eV_per_atom": -1.815, "structure_is_by_analogy": true}, {"formula": "NiO", "space_group": "Fm-3m", "share_of_atoms": 0.333, "formation_energy_eV_per_atom": -1.234, "structure_is_from": "the Materials Project"}], "energy_above_that_mixture_meV_per_atom": 8}, "notes_on_the_results": {"notes": ["Through its 6 O, Ni shares edges with 3 Ni and 3 Sb. Through its 6 O, Sb shares edges with 6 Ni. That count leaves out K.", "The relaxed crystal is itself among the listed phases, one from Alexandria.", "Occupations of the d shells' natural orbitals, out of 1 for each spin, with U = 2.4 eV on Ni: Ni, majority 1.00 × 5 and minority 1.00 × 2, 0.99, 0.15, 0.14."]}, "run_times": {"relaxation_and_ground_state": ["The learned potential PET-OMat, first guess at the structure, which DFT may not use (12 atoms): 6 s on 4 vCPUs (Intel Xeon).", "r²SCAN+U single point, 13 runs: from 11 s (12 atoms, 45 k-points, light settings) to 28 s (24 atoms, 32 k-points, spin-polarised, light settings) on 4 vCPUs (Intel Xeon), summing to 4.2 min.", "r²SCAN+U single point, 7 runs (spin-polarised): from 11 s (24 atoms, 32 k-points, light settings) to 41 s (24 atoms, 144 k-points) on 16 vCPUs (Intel Xeon), summing to 2.1 min.", "r²SCAN+U relaxation (12 atoms, 80 k-points, spin-polarised, 6 steps): 15 s on 16 vCPUs (Intel Xeon).", "r²SCAN+U single point with band energies, 3 runs (24 atoms, spin-polarised): from 19 s (24 k-points, bands at 14 k-points) to 67 s (144 k-points, bands at 128 k-points) on 16 vCPUs (Intel Xeon), summing to 2.1 min.", "r²SCAN+U+SOC single point with band energies (24 atoms, 24 k-points, bands at 14 k-points): 64 s on 16 vCPUs (Intel Xeon).", "Together these used 1.8 vCPU-hours."]}}